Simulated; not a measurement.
{"what": "the Br 3d, Si 2p and O 1s XPS lines at a defect", "defect": "a dangling bond on Si, backed by three O", "passivant": "Br", "place": "3.1 Å into the amorphous SiO₂ from interface 1, Si(001) under SiO₂", "stack": "SiO₂ on Si(001)", "series": ["XPS lines: one dangling bond's passivants (at H139, a dangling bond on Si, backed by three O) in a stack of SiO₂ on Si(001), by the passivant", "XPS lines: Br on the dangling bonds in a stack of SiO₂ on Si(001)"], "model": "The clean cell has 258 atoms and is 12.2 × 12.2 Å in the plane. It repeats 18 Å of Si and 12 Å of amorphous SiO₂, with no vacuum. In the plane the Si has r²SCAN's lattice constant (a = 5.444 Å). The film is one small, fully bonded network of about 2.3 g/cm³, which stands in for the glass. The channel's atoms with one, two and three bonds to O number 2, 6 and 2 at interface 1, and 4, 5 and 2 at interface 2. The cell is one of 48 networks that were annealed by switching bonds under a model of springs, with six H atoms on chosen sorts of site. The learned potential PET-MAD relaxed the lowest, and r²SCAN chose among eight for a low energy, a clean gap, a small field in the channel and a usual density. The cell was aged until 47 anneals and pushes with PET-MAD proposed nothing that r²SCAN put 0.01 eV lower. r²SCAN then relaxed its atoms and its period. A real interface has many local structures, and this is only one.", "method": "XPS binding energies by ΔSCF in VASP 6.6.1, with plane waves to 420 eV and PAW potentials, in the screened hybrid HSE06, the meta-GGA r²SCAN and the GGA PBEsol, each self-consistent. A binding energy is the total energy with one core electron taken from one atom, less the ground state's, with the atoms held. The valence electrons relax about the hole. The hole is spherical and has no spin, and the other core electrons are frozen, so there are no multiplets, spin–orbit splittings, satellites or widths. The structures were relaxed beforehand in our DFT code's HSE06. The runs have the one k-point (¼, ¼, ¼). The electron leaves the cell, and the hole's periodic images are removed by this study's own solution of Komsa and Pasquarello's model, with the layers' calculated optical permittivities. That leaves a lone hole at its nearest interface, with the thick layer on each side going on for ever, and with any layer of under 8.5 Å between them as it is. No layer has free carriers. The defect has the lowest form that a search found near its site, from starts that were built by rule or proposed by learned potentials. It's named as it was built, and its bonds show what it became. Only a few of the added and near atoms have a hole. Most near ones were picked for a bond to an added atom or for the largest change of their potential in our DFT code, so they aren't typical. Each charge has the spin that a search for lower electronic states found in our DFT code, and keeps it with the hole. Of the charges that stayed at the defect, those given are up to three that HSE06 has lowest as the Fermi level crosses the gap of Si, with the one at its top, and the neutral one of a bare O vacancy. None under −4 was tried, and those over +4 only for some impurities and added protons. The defect's own images are removed by that model too, with static permittivities, and its cell is lined up with the clean stack at the far atoms. The PAW files are Br_GW, H, O and Si_GW. VASP's warning from BRMIX comes once, as a charged cell's run starts from neutral atoms' densities, and is harmless there. Where mixing didn't settle, a run went on by direct minimisation, and any error from FEXCP is that first try's.", "known_errors": "Against measurements, this study's HSE06 values (r²SCAN's at metals) were off on average by 0.32 eV (28.4%) in 55 shifts of atoms at interfaces or defects (with the right sign in 50 of the 51 of 0.3 eV or more), 0.33 eV (12.1%) in 16 shifts between layers (with the right sign in 16 of the 16 of 0.3 eV or more) and 0.42 eV (42% of a typical shift of 1 eV) in 38 lines counted from another element's or from a metal's Fermi level. Our marks are 25% with nine right signs in ten for each of the first two groups, and 0.5 eV for the third. By those, the first misses. Without GeO₂'s values, whose miss led us to change Ge's PAW file, the first group was 0.29 eV (26.6%) off, and the first misses. 49 more measured values have no calculated one. A measured peak's assignment to a bonding is itself often inferred, and some were measured on another shell, as Ga's and Ge's 3d. Of the shifts in the first two groups, Si's 36 were 0.20 eV (10.8%) off; O's 12 were 0.50 eV (32.1%) off. As a test of the frozen core, HSE06's shifts between gas molecules were set against all-electron ΔSCF in PySCF: Br 3d wasn't tested; Si 2p was, on average over 5 shifts, 0.26 eV (12%) too large; O 1s was, on average over 15 shifts, 0.02 eV (1%) off. In r²SCAN, a cell of twice the area moved six shifts in three clean stacks by up to 0.04 eV (4% of a shift of 1 eV), and a 4 × 4 mesh of k-points by up to 0.01. A shift between two layers includes this model's interface dipole. Its error can only be judged from the band offsets, which have the functional's own error too. In our DFT code's HSE06 its barrier for holes from Si into amorphous SiO₂, as a mean over its interfaces, is 0.74 eV (17%) under the median of 4 laboratories' measurements. Over this study's defects the size checks average 0.02, 0.03 and 0.07 eV at charges 0, ±1 and ±2 (about 9, 3 and 6% of the initial-state changes), though far-reaching forms have none. At ±3 and ±4, where few have one, the correction for the defect's images averages 0.4 eV (25%). No higher charge has one, so those are the least sure. ", "conventions": "A shift is positive where the binding energy is higher, and counts from a layer's mean line in the clean stack: Si 2p from that of the Si and O 1s from that of the amorphous SiO₂. A mean line is that of the layer's regular inner atoms, with their mean initial state and the mean screening of up to three of them. A shift's initial-state part is that of the core's Kohn–Sham level in the ground state, and its final-state part is the rest, which comes from how the hole is screened. Each binding energy is calculated as a difference from the same line in a gas, and put on an absolute scale by the measured Br 3d₅/₂ at 77.19 eV in HBr (as given in Jolly and Perry, Lawrence Berkeley Laboratory report LBL-2565, 1974, on an old scale that is probably about 0.2 eV low), Si 2p at 107.3 eV in SiH₄ (as given in Ozaki, arXiv:1607.05544, 2016) and O 1s at 539.9 eV in H₂O (as given in Huang, J. Chem. Theory Comput., 20, 7990, 2024). A shift uses no measured value. The valence edge of Si is its bulk's, at the layer's middle in the clean stack, in each functional's own bands, and a crystal's includes spin–orbit coupling. Its distance from this cell's last filled level is our DFT code's, with r²SCAN's for PBEsol. A measurement from the Fermi level is higher by that level's height over the edge. An IAO charge is an atom's charge in our DFT code's intrinsic atomic orbitals, in HSE06, without the hole. Atoms keep their numbers in the clean stack. A depth counts from the plane that divides two layers, which an interface's own atoms can lie on either side of. Both interfaces are Si(001) under SiO₂. Added atoms follow the last. A change is an atom's binding energy with the defect, less its own in the clean stack. Places in Å count from the defect's centre, with z across the layers.", "mean_lines_of_the_clean_stack": [{"line": "Si 2p", "layer": "Si", "inner_atoms": 90, "of_which_a_hole_counts_in_the_mean": 1, "shift_eV": "the zero", "Si 2p binding energy from the valence edge of Si, eV": {"HSE06": 99.15, "r²SCAN": 99.29, "PBEsol": 99.62}, "standard_deviation_of_their_initial_state_shifts_in_PBEsol_eV": 0.07, "slope_of_the_layer's_initial_state_shifts_along_z_in_PBEsol_eV_per_nm": 0.03, "part of the line that is screening by the other layers, in the continuum model, eV": 0.02}, {"line": "Si 2p", "layer": "amorphous SiO₂", "inner_atoms": 23, "of_which_a_hole_counts_in_the_mean": 3, "shift_eV": {"HSE06": 4.09, "r²SCAN": 4.21, "PBEsol": 3.82}, "Si 2p binding energy from the valence edge of Si, eV": {"HSE06": 103.24, "r²SCAN": 103.5, "PBEsol": 103.43}, "standard_deviation_of_their_initial_state_shifts_in_PBEsol_eV": 0.13, "slope_of_the_layer's_initial_state_shifts_along_z_in_PBEsol_eV_per_nm": 0.11, "part of the line that is screening by the other layers, in the continuum model, eV": -0.22}, {"line": "O 1s", "layer": "amorphous SiO₂", "inner_atoms": 42, "of_which_a_hole_counts_in_the_mean": 3, "shift_eV": "the zero", "O 1s binding energy from the valence edge of Si, eV": {"HSE06": 532.3, "r²SCAN": 532.63, "PBEsol": 532.79}, "standard_deviation_of_their_initial_state_shifts_in_PBEsol_eV": 0.1, "slope_of_the_layer's_initial_state_shifts_along_z_in_PBEsol_eV_per_nm": 0.11, "part of the line that is screening by the other layers, in the continuum model, eV": -0.22}], "the_same_atoms_in_the_clean_stack": [{"atom": "Si138", "place": "3.1 Å into the amorphous SiO₂ from interface 1", "bonds_angstrom": {"H139": 1.46, "O241": 1.616, "O177": 1.62, "O176": 1.642}, "iao_charge": 1.56, "Si 2p shift, eV": {"HSE06": 3.31, "r²SCAN": 3.43, "PBEsol": 3.08}, "parts_of_PBEsol's_shift_eV": {"initial_state": 0.91, "final_state": 2.17}}, {"atom": "O176", "place": "1.9 Å into the amorphous SiO₂ from interface 1", "bonds_angstrom": {"Si148": 1.635, "Si138": 1.642}, "bond_angles_degrees": [136], "iao_charge": -0.92, "O 1s shift, eV": {"HSE06": -0.65, "r²SCAN": -0.65, "PBEsol": -0.66}, "parts_of_PBEsol's_shift_eV": {"initial_state": -0.01, "final_state": -0.65}}], "with_the_defect": [{"charge": "0", "net_spin_moment_mu_B": 0, "Fermi levels at which our DFT code's HSE06 has it lowest of the charges that stayed at the defect, in eV over the valence edge of Si where that layer comes nearest, in a gap of 1.13 eV": [0.0, 1.13], "place": "2.9 Å into the amorphous SiO₂ from interface 1", "new_bonds_angstrom": {"Si138–Br259": 2.2}, "atoms_with_a_hole": [{"atom": "Br259", "which": "added", "place": "2.7 Å into the amorphous SiO₂ from interface 1", "bonds_angstrom": {"Si138": 2.199}, "iao_charge": -0.21, "Br 3d₅/₂ binding energy from the valence edge of Si, eV": {"HSE06": 69.79, "r²SCAN": 70.07, "PBEsol": 70.22}}, {"atom": "Si138", "which": "bonded to the added Br", "place": "3.2 Å into the amorphous SiO₂ from interface 1", "bonds_angstrom": {"O241": 1.6, "O177": 1.605, "O176": 1.624, "Br259": 2.199}, "iao_charge": 1.61, "Si 2p shift, eV": {"HSE06": 4.07, "r²SCAN": 4.17, "PBEsol": 3.76}, "parts_of_PBEsol's_shift_eV": {"initial_state": 1.88, "final_state": 1.88}, "change_eV": {"HSE06": 0.76, "r²SCAN": 0.75, "PBEsol": 0.69}, "parts_of_PBEsol's_change_eV": {"initial_state": 0.97, "final_state": -0.28}}, {"atom": "O176", "which": "2.3 Å from the defect's centre", "place": "1.9 Å into the amorphous SiO₂ from interface 1", "bonds_angstrom": {"Si138": 1.624, "Si148": 1.65}, "bond_angles_degrees": [137], "iao_charge": -0.91, "O 1s shift, eV": {"HSE06": -0.36, "r²SCAN": -0.36, "PBEsol": -0.39}, "parts_of_PBEsol's_shift_eV": {"initial_state": 0.3, "final_state": -0.69}, "change_eV": {"HSE06": 0.3, "r²SCAN": 0.29, "PBEsol": 0.28}, "parts_of_PBEsol's_change_eV": {"initial_state": 0.32, "final_state": -0.04}}], "near_atoms_angstrom": {"Si138": [1.03, 0.32, 0.24], "Br259": [-1.03, -0.31, -0.24], "O241": [1.78, -0.96, 0.84], "O177": [0.92, 1.46, 1.36], "O176": [1.77, 0.91, -1.08], "H141": [-0.58, -2.4, 0.77], "O140": [-0.59, -3.29, 1.14], "O256": [-1.2, 1.9, -2.74], "O247": [-1.69, 3.09, -0.46], "O182": [-0.12, -0.24, -3.6], "Si148": [2.12, 2.41, -1.68], "O207": [0.73, 3.28, -1.65], "Si167": [2.8, -1.85, 1.72], "Si157": [1.9, 2.24, 2.37], "O183": [0.62, -2.65, -2.75], "O208": [3.42, 2.16, 1.79], "O213": [-4.04, 1.95, 0.24], "O232": [3.15, 3.14, -0.67], "O253": [4.28, -1.3, 1.43]}, "PBEsol's initial-state changes of the near atoms' lines, with no hole, eV": {"Si138 2p": 0.97, "O241 1s": 0.27, "O177 1s": 0.25, "O176 1s": 0.32, "O140 1s": 0.02, "O256 1s": 0.0, "O247 1s": 0.01, "O182 1s": -0.02, "Si148 2p": 0.15, "O207 1s": 0.04, "Si167 2p": 0.08, "Si157 2p": 0.11, "O183 1s": -0.11, "O208 1s": 0.08, "O213 1s": 0.02, "O232 1s": 0.08, "O253 1s": 0.06}}], "agreement_of_the_functionals_on_the_changes": {"margin": 0.1, "all methods": {"on_each_atom's_sign": {"agree": 2, "disagree": 0}, "on_each_pair's_order": {"agree": 1, "disagree": 0}}, "r²SCAN against HSE06": {"on_each_atom's_sign": {"agree": 2, "disagree": 0}, "on_each_pair's_order": {"agree": 1, "disagree": 0}, "mean_difference": -0.01, "mean_absolute_difference_as_percent_of_the_mean_size": 1.9, "mean_absolute_difference_in_changes_between_atoms_as_percent_of_their_mean_size": 0.0}, "PBEsol against HSE06": {"on_each_atom's_sign": {"agree": 2, "disagree": 0}, "on_each_pair's_order": {"agree": 1, "disagree": 0}, "mean_difference": -0.045, "mean_absolute_difference_as_percent_of_the_mean_size": 8.5, "mean_absolute_difference_in_changes_between_atoms_as_percent_of_their_mean_size": 10.9}}, "median minutes for one hole on 32 CPUs, with each functional starting from the last one's orbitals": {"PBEsol": 4.2, "r²SCAN": 4.9, "HSE06": 20.5}, "run_times": ["single points of the ground state in VASP, in PBEsol, then r²SCAN, then HSE06, 2 runs (258 atoms): 2,005 to 2,171 s each on 32 vCPUs (AMD EPYC, Intel Xeon).", "single points with a core hole in VASP, in PBEsol, then r²SCAN, then HSE06, 12 runs (258 atoms): 1,219 to 2,900 s each on 32 vCPUs (AMD EPYC, Intel Xeon)."]}